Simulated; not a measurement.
{"formula": "Pt4Cu3", "space_group": "C2/m", "property": "plasma frequency and Fermi velocity", "method": {"name": "r²SCAN", "program": "The DFT code and BoltzTraP2 26.3.1", "known_error": "In our tests on 28 metals, its plasma frequencies missed the measured ones by 13% in the median and were mostly too high, most of all in the magnets Fe and FeSn, at 1.7 and 2.6 times the measured."}, "notes": ["BoltzTraP2 interpolated the bands from 12915 irreducible k-points. The sums over the Fermi surface are at 300 K, without spin–orbit coupling. The plasma frequency is Drude's, unscreened. All electrons are taken to have one mean free path λ, which isn't calculated. Correlations that make electrons heavier are left out."], "caution": "The crystal's structure or ground state is in some doubt; see the notes after the results.", "structure": {"cell": {"a": 8.509, "b": 3.843, "c": 5.958, "beta": 98.01}, "sites": [["Pt", "4i", 0.144, 0, 0.4221], ["Pt", "4i", 0.4294, 0, 0.2653], ["Cu", "2a", 0, 0, 0], ["Cu", "4i", 0.2814, 0, 0.8605]], "relaxed_in": "r²SCAN", "starting_structure": "a calculated one from the Alexandria database"}, "values": {"plasma_frequency_eV": 4.45, "rms_fermi_velocity_1e5_m_per_s": 4.21, "resistivity_times_mean_free_path_1e-16_ohm_m2": 12.3, "lowest_plasma_frequency_eV": 3.8, "highest_plasma_frequency_eV": 5.0, "resistivity_times_mean_free_path_along_best_axis_1e-16_ohm_m2": 10.8, "resistivity_times_mean_free_path_along_worst_axis_1e-16_ohm_m2": 16.5}, "ground_state": {"method": "r²SCAN", "program": "dft", "energy_above_hull_meV_per_atom": 45, "magnetic_order": "none"}, "notes_on_the_results": {"notes": ["The plasma frequency is 5.00 eV at 8° from the normal to the ab plane, 4.47 along b and 3.80 at 8° from a, with a root mean square of 4.45. On their own k-mesh, these sums have 0.59 states per eV and atom at the Fermi level.", "The resistivity times λ is 10.8 × 10⁻¹⁶ Ω m² along b, 11.2 at 4° from the normal to the ab plane and 16.5 at 4° from a, with a harmonic mean of 12.3.", "The remaining notes are on the crystal's structure and ground state.", "Another structure of this formula, one from Alexandria in space group R3, lies 7 meV per atom below the crystal."]}, "run_times": {"this_property": ["r²SCAN single point with band energies, 23 runs (7 atoms, 480 k-points): from 9 s (bands at 216 k-points) to 19 s (bands at 1,174 k-points) on 16 vCPUs (AMD EPYC), summing to 5.4 min.", "BoltzTraP2, band interpolation and Boltzmann transport, 3 runs (7 atoms, 6 bands): from 8 s (216 irreducible k-points) to 15 s (1,614 irreducible k-points) on 4 vCPUs (AMD EPYC), summing to 32 s.", "BoltzTraP2, band interpolation and Boltzmann transport, 2 runs (7 atoms, 6 bands): 46 s (4,450 irreducible k-points) and 8.3 min (12,915 irreducible k-points) on 32 vCPUs.", "Together these used 6.3 vCPU-hours."]}}